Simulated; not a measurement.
{"property": "XPS core-level shifts at a defect", "host": "silicon", "formula": "Si", "space_group": "Fd-3m", "defect": "Pt on a site of Si next to Sb on a site of Si", "symbol": "Pt_Si–Sb_Si(-1)", "charge": -1, "series": ["Core-level shifts of Sb in silicon", "Core-level shifts of the host's atoms around a guest on a site of Si next to Sb on a site of Si in silicon"], "method": "Every value is calculated by DFT, and not measured, in the plane-wave PAW program VASP 6.6.1. The cell has 216 sites, on a lattice from r²SCAN in our DFT code, with one mean-value k-point, a cutoff of 320 eV and the PAW files Pt, Sb_d_GW and Si_GW. The start is the lowest state of this charge in an earlier search of many sites, shapes and spins, in r²SCAN and HSE06. Its relaxation is in the meta-GGA r²SCAN, as a closed shell. That state's bonds, charges and core levels are used to choose at most three atoms, within 5.5 Å of the defect. On that structure, r²SCAN, the screened hybrid HSE06 and the GGA PBEsol give each one's binding energy as the difference of two total energies (ΔSCF), without and with a whole core hole. Its electron leaves the cell, the valence electrons relax, and the atoms and the other core electrons are held. The hole has no spin, and there is no spin–orbit coupling. Such an energy holds a constant of the PAW file, so only its shift is given, from a reference in the same supercell. Our own code aligns each cell with the perfect one by its far atoms' core levels, and takes out the potential of a charged defect's images, as Kumagai and Oba's point charges (Phys. Rev. B 89, 195205) in the crystal's calculated static permittivity. The warm-ups start from neutral atoms' density, which in a charged cell draws a harmless warning from VASP's mixer (BRMIX).", "definitions": "A positive shift is to a higher binding energy. It's that between two peaks of one sample, with one Fermi level, in the limit of few defects. A defect that moves the Fermi level also moves all the peaks together, which isn't counted. A charged defect's own potential is counted, with no screening by free carriers or by a nearby defect of the other sign. The initial-state part is from the Kohn–Sham core level in the ground state, and the screening part is the rest, which is negative where the electrons screen the hole better than at the reference. The final state is the one that an SCF with a closed shell reached, and there are no satellites, widths or intensities. Few atoms lie beside a dilute defect, so a shift doesn't show that its peak could be seen. A small v is a vacancy.", "lab_check": "This method missed its lab check, whose mark was a mean miss of 25%. On 36 shifts of a host's atom with one or two known bonds changed, r²SCAN's mean miss was 0.63 eV, or 56% of the measured shifts' mean size (59% in HSE06 and 52% in PBEsol). Of the 34 that were measured at 0.3 eV or more, it gave 33 the right sign and 1 almost no shift, but it gave the smaller shift of Si–H in silicon the wrong sign. All are lines of O, C, Si, Ge or As, so no metal's line was checked, and none was measured at a lone defect in a bulk crystal. They are of the same bond at a surface, at an interface or in a film, where its strain, screening and charge differ. Our shift was too large in 13 of the 14 where our defect was charged (mostly O–H), and too small in 15 of the 22 where it was neutral. On 6 shifts between two forms of a guest, mostly in heavily doped or implanted samples, r²SCAN's mean miss was 2.55 eV (89%), with every sign right. Most of that miss is from two shifts in SiO₂ between forms of opposite charge, which it made about 2.5 times too large.", "known_error": "In our tests in r²SCAN, a cell about twice as large moved 35 shifts at 16 charged defects by a mean 0.02 eV (1.5% of their mean size) and at most 0.08, and 12 shifts at 6 neutral ones by a mean 0.04 eV (6%) and at most 0.15, at a deep defect in silicon. A cutoff of 600 eV with harder PAW files for the light elements moved 20 shifts by a mean 0.01 eV (0.7%). Like atoms' core levels in the perfect cells differ by up to 0.04 eV, and mostly by under 0.01, so a shift of under 0.1 eV means little. Searching 61 defects again, with three times the random moves, found a lower state at 7 of their 183 stable charges (4%).", "notes": ["In the search for starts, another spin was too close to this closed shell to tell which is lower.", "Of the reference Pt_Si(0): In the search for starts, another spin was too close to this closed shell to tell which is lower.", "With one k-point, atoms that should be alike beside a deep defect in silicon can differ in their places and shifts, and the most shifted of them is the one given. ", "In our tests on a few gas molecules, the frozen core of this PAW file for Si made Si 2p shifts about 10% larger than all-electron ΔSCF's in PySCF with bonds to F or Cl, and about 20% with bonds to O."], "run_times": ["r²SCAN relaxation in VASP, with core levels and a triplet's single point, 3 runs (216 atoms): 749 to 1,178 s each on 16 vCPUs (AMD EPYC, Intel Xeon).", "r²SCAN relaxation of the perfect cell in VASP, with core levels and Bader charges (216 atoms): 466 s on 16 vCPUs (AMD EPYC).", "r²SCAN single point in VASP, and its Bader charges in critic2 (216 atoms): 447 s on 16 vCPUs (Intel Xeon).", "r²SCAN single points without a core hole and with each, in VASP, from a semilocal warm-up, 4 runs (216 atoms): 386 to 2,822 s each on 16 vCPUs (AMD EPYC, Intel Xeon).", "HSE06 single point without a core hole, in VASP, from a semilocal warm-up, 3 runs (216 atoms): 1,251 to 2,189 s each on 16 vCPUs (AMD EPYC, Intel Xeon).", "HSE06 single point with a core hole, in VASP, from a semilocal warm-up, 4 runs (216 atoms): 870 to 2,431 s each on 16 vCPUs (AMD EPYC, Intel Xeon).", "PBEsol single points without a core hole and with each, in VASP, from a semilocal warm-up, 3 runs (216 atoms): 297 to 694 s each on 16 vCPUs (AMD EPYC, Intel Xeon).", "PBEsol single point without a core hole, in VASP, from a semilocal warm-up (216 atoms): 156 s on 16 vCPUs (AMD EPYC)."]}